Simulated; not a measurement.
{"formula": "Ca3PtGa3Sn2", "space_group": "P-62m", "property": "orbital make-up of the electronic states", "method": {"name": "r²SCAN, with Löwdin's projections of the states", "program": "our DFT code", "known_error": "In our tests on 61 crystals, our DFT code and VASP agreed within 0.05 eV on a centre and 1 point on a share nine times in ten, but another choice of orbitals often changes a share by 10 to 60% of itself, and typically moves a centre by 0.1 eV, or by 0.3 for an early metal's d and 0.7 for a metal's p."}, "notes": ["Our DFT code projects the states on free atoms' orbitals, made orthogonal by Löwdin's method, and our own script averages over energy, so counts and shares are approximate.", "A shell's centre is the mean energy of the middle 80% of its filled states, over all its element's atoms, and its marks are the means around their 10% and 90% points. Its count includes its share of the bonds, so a formally empty shell has one too.", "Energies are from the Fermi level, and states are counted down to −12 eV, or −17 for Ga 4s, Ga 4p, Sn 5s and Sn 5p. A shell may have gaps between its marks, so its centre is a mean and needn't be a level. Weight in a distant band can pull a mark far out, and the centre too.", "Densities of states are of both spins, and are converged to about 5%, except beside narrow peaks and in dips. Those at the Fermi level are averaged over about 0.1 eV, so beside a steep edge they take in its tail.", "The rest of the states lies in shells that aren't named, such as most elements' outer s, or in no orbital, as between the atoms. Most metals' empty p shells aren't projected on, so their neighbours' counts and shares take in part of that weight.", "The empty d shell of Ca is projected on for the shares, and not for the counts.", "The d shell of Ca is wide enough to take in part of the neighbours' states, so its weight at the Fermi level can be too high.", "These states are calculated without spin–orbit coupling, which would split Pt 5d and Sn 5p."], "structure": {"cell": {"a": 7.246, "c": 4.451}, "sites": [["Ca", "3f", 0.4053, 0, 0], ["Pt", "1a", 0, 0, 0], ["Ga", "3g", 0.7777, 0, 0.5], ["Sn", "2d", "1/3", "2/3", 0.5]], "relaxed_in": "r²SCAN", "starting_structure": "a calculated one from the Alexandria database"}, "values": {"filled_shells": {"Pt 5d": {"electrons_per_atom": 9.1, "centre_eV": -3.19, "lower_mark_eV": -4.5, "upper_mark_eV": -2.1}, "Ga 4s": {"electrons_per_atom": 1.2, "centre_eV": -6.25, "lower_mark_eV": -9.2, "upper_mark_eV": -1.8}, "Ga 4p": {"electrons_per_atom": 2.4, "centre_eV": -3.03, "lower_mark_eV": -7.6, "upper_mark_eV": -0.4}, "Sn 5s": {"electrons_per_atom": 1.5, "centre_eV": -7.18, "lower_mark_eV": -8.9, "upper_mark_eV": -3.4}, "Sn 5p": {"electrons_per_atom": 3.5, "centre_eV": -1.91, "lower_mark_eV": -5.2, "upper_mark_eV": -0.4}}, "states_at_the_fermi_level_per_eV_per_atom": 0.25, "mean_states_per_eV_per_atom_in_ranges_from_the_fermi_level": {"−1.5 to 0 eV": 0.51, "−0.3 to 0 eV": 0.45, "0 to 0.3 eV": 0.19, "0 to 1.5 eV": 0.27}, "shares_at_the_fermi_level_percent": {"Ga 4p": 30, "Sn 5p": 29, "Ca 3d": 24, "Ga 4s": 6, "Pt 5d": 4, "Sn 5s": 1, "the rest": 6}, "states_at_the_fermi_level_per_eV_per_atom_of_its_element": {"Ca 3d": 0.18, "Pt 5d": 0.084, "Ga 4s": 0.048, "Ga 4p": 0.23, "Sn 5s": 0.007, "Sn 5p": 0.33}}, "ground_state": {"method": "r²SCAN", "program": "our DFT code", "energy_above_hull_meV_per_atom": 61, "magnetic_order": "none"}, "notes_on_the_results": {"notes": ["Within 1.5 eV of the Fermi level the density of states, per eV and atom and averaged over about 0.1 eV, is highest (0.66) at −0.35 eV. Within 1.5 eV of the Fermi level it is lowest (0.17) at +0.30 eV."]}, "run_times": {"this_property": ["Our DFT code, r²SCAN single point with density of states, 2 runs (9 atoms, 288 k-points, 1,815-point k-mesh for the density of states): 24 to 25 s each on 16 vCPUs (AMD EPYC).", "Of these, the runs added for the analysis of the shells (methods run: r²SCAN) used 6.7 vCPU-minutes.", "Of these, the runs added for the analysis of the Fermi level (methods run: r²SCAN) used 6.4 vCPU-minutes.", "A calculation may also rest on runs that weren't added for it."]}}